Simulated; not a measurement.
{"formula": "Cu2O(SeO3)", "space_group": "P2_1/c", "property": "lattice thermal conductivity", "of": {"temperature_K": 600}, "method": {"name": "the phonons' Boltzmann equation with three-phonon, four-phonon and isotope scattering but none by spins, and wave-like tunnelling between branches, on forces from r²SCAN", "program": "The DFT code, phono3py 4.13 and FourPhonon 1.3, with our own scripts for the force constants", "known_error": "In our test of r²SCAN near 300 K on 7 crystals with such strongly damped phonons, it was typically a factor of 1.4 from the measured value, and mostly too low. None of those was a metal or a magnet, or held hydrogen."}, "notes": ["The crystal is taken as perfectly ordered, and any mixing of its elements on one kind of site, as in a solid solution, would usually lower the conductivity, and greatly if their masses differ widely.", "The conductivity is a mean over directions, for the perfect lattice as it is at 0 K, whether or not that survives to this temperature.", "The force constants were fitted to the forces in 70 randomly displaced supercells, with Born charges found by perturbation theory with PBEsol+U, on the crystal as relaxed in that, with a U of 7 eV on Cu.", "The forces are those of the antiferromagnetic state that was calculated, at 0 K. Heat that the spins carry is left out, and so is their scattering of phonons. That scattering would lower the lattice's part, above all where the spins are disordered. In our test at 300 K, MnF₂, MnO and MnTe, and NiO and Fe₂O₃ with a U, came out at 0.7 to 1.4 times their measured conductivities, but Cr₂O₃ at 3.4 times.", "The strongest bonds set the cubic forces' share, which says little of a loosely held atom.", "The carriers' medians are weighted by the heat that each mode carries, and that of the free path needn't be the product of the other two. These medians follow whichever modes still carry the heat, so more scattering can raise them.", "Branches are counted from the lowest at each wavevector.", "The phonons' mesh has 245 wavevectors, and a listed mode's share of the heat is that of all its equivalent wavevectors together. The modes nearest Γ also stand for the longer waves that the mesh misses, so their shares, and those of the lowest frequencies, depend on the mesh. The four-phonon rates are sampled at random, so the lifetime and share of a mode that is scattered mostly that way can be far off.", "Tunnelling between branches is in the conductivity, and is left out of the shares of the heat and of the medians.", "An element's sites are numbered in the order in which the structure lists them.", "The heat capacity and the diffusivity too are the vibrations' alone.", "Wavevectors q are in the reciprocal axes of the conventional cell.", "The remaining notes are on the crystal's structure and ground state.", "r²SCAN can choose the wrong magnetic order, or give one to a crystal that really has none."], "caution": "Some of these results are doubtful; see the notes after them.", "values": {"conductivity_W_per_m_K": 2.0, "conductivity_by_axis_W_per_m_K": {"a": 2.0, "b": 2.3, "c": 1.7}, "principal_conductivities_W_per_m_K": [1.5, 2.0, 2.3], "isotopically_pure_conductivity_W_per_m_K": 2.0, "conductivity_in_100_nm_grains_W_per_m_K": 1.6, "conductivity_by_axis_within_one_100_nm_grain_W_per_m_K": {"a": 1.7, "b": 2.0, "c": 1.4}, "frequency_below_which_heat_is_carried_in_100_nm_grains_cm-1": {"50%": 48, "90%": 217}, "percent_of_heat_by_the_lowest_three_branches_in_100_nm_grains": 64, "lattice_thermal_diffusivity_mm2_per_s": 0.64, "isochoric_heat_capacity_MJ_per_m3_K": 3.05, "heat_carriers": {"median_free_path_nm": 17, "median_speed_km_per_s": 2.2, "median_lifetime_ps": 7.0, "percent_of_heat_capacity_that_carries_half_the_heat": 0.53}, "frequency_below_which_heat_is_carried_cm-1": {"50%": 43, "90%": 184}, "percent_of_heat_by_frequency_cm-1": {"0 to 50": 60, "50 to 100": 22, "100 to 150": 5, "150 to 200": 3, "200 to 250": 3, "250 to 300": 2, "over 300": 4}, "percent_of_heat_by_branch": {"1": 25, "2": 26, "3": 20, "4": 5, "5": 4, "6": 2, "7 to 84": 18}, "modes_that_carry_the_most_heat": [{"branch": 3, "at": "q = (0, 1/7, 0)", "equivalent_wavevectors": 2, "frequency_cm-1": 36, "speed_km_per_s": 4.2, "lifetime_ps": 13, "percent_of_heat": 2.9}, {"branch": 2, "at": "q = (0, 1/7, 0)", "equivalent_wavevectors": 2, "frequency_cm-1": 22, "speed_km_per_s": 2.7, "lifetime_ps": 28, "percent_of_heat": 2.7}, {"branch": 3, "at": "q = (1/7, 0, 0)", "equivalent_wavevectors": 2, "frequency_cm-1": 39, "speed_km_per_s": 4.5, "lifetime_ps": 11, "percent_of_heat": 2.6}, {"branch": 2, "at": "q = (1/7, 0, −1/5)", "equivalent_wavevectors": 2, "frequency_cm-1": 19, "speed_km_per_s": 2.6, "lifetime_ps": 36, "percent_of_heat": 2.6}, {"branch": 2, "at": "q = (0, 0, 1/5)", "equivalent_wavevectors": 2, "frequency_cm-1": 22, "speed_km_per_s": 2.7, "lifetime_ps": 30, "percent_of_heat": 2.5}, {"branch": 3, "at": "q = (0, 0, 1/5)", "equivalent_wavevectors": 2, "frequency_cm-1": 31, "speed_km_per_s": 3.7, "lifetime_ps": 15, "percent_of_heat": 2.3}, {"branch": 1, "at": "q = (0, 1/7, 0)", "equivalent_wavevectors": 2, "frequency_cm-1": 20, "speed_km_per_s": 2.5, "lifetime_ps": 28, "percent_of_heat": 2.2}, {"branch": 3, "at": "q = (1/7, 0, −1/5)", "equivalent_wavevectors": 2, "frequency_cm-1": 34, "speed_km_per_s": 4.6, "lifetime_ps": 9.8, "percent_of_heat": 2.2}], "heat_capacity_weighted_anharmonic_linewidth_percent_of_frequency": 4.3, "cubic_forces_at_classical_thermal_displacements_percent_of_harmonic": 25, "four_phonon_percent_of_heat_carrying_phonons_scattering": 16, "tunnelling_percent_of_conductivity": 24}, "structure": {"cell": {"a": 6.98, "b": 5.97, "c": 10.757, "beta": 128.04}, "sites": [["Cu", "2a", 0, 0, 0], ["Cu", "2b", 0.5, 0, 0], ["Cu", "4e", 0.0063, 0.2039, 0.2582], ["Se", "4e", 0.3334, 0.5769, 0.0972], ["O", "4e", 0.0884, 0.5626, 0.8974], ["O", "4e", 0.1526, 0.0331, 0.8996], ["O", "4e", 0.2357, 0.7162, 0.6551], ["O", "4e", 0.4534, 0.2142, 0.4022]], "relaxed_in": "r²SCAN", "starting_structure": "a calculated one from the Materials Project"}, "ground_state": {"method": "r²SCAN", "program": "dft", "energy_above_hull_meV_per_atom": 0, "magnetic_order": "antiferromagnetic"}, "notes_on_the_results": {"notes": ["The direction of the lowest principal value lies 1° from the normal to a and b.", "The conductivity would be 15% higher without four-phonon scattering, and unchanged in the relaxation-time approximation.", "Our own correction for the longest sound waves, which phono3py's mesh samples poorly, gives 13% of the conductivity.", "The grains' walls are taken to scatter every phonon. The conductivity in grains includes 0.47 W/(m K) of tunnelling, which was calculated again with the walls' scattering added to the modes' widths. The values by axis within one grain include tunnelling.", "Tunnelling isn't calculated again for the mean values without four-phonon scattering and with one isotope of each element, but is held at 0.46 W/(m K).", "By the fitted force constants, the lowest optical mode at Γ is 63 cm⁻¹, moving the atoms mostly along a, with 40% of its kinetic energy on Se, 33% on Cu (17% on Cu1 and 16% on Cu2) and 27% on O; and the lowest mode of the waves that double the cell, at q = (0, 0, 1/2), is 37 cm⁻¹, moving the atoms mostly along a, with 43% of its kinetic energy on Cu (17% on Cu3 and 13% on Cu1), 32% on Se and 25% on O. Under 40 cm⁻¹ the fit can be off by tens of cm⁻¹, and can hide a weak instability. A mode can be low because its atoms are heavy, so these shares needn't show which atom is held most loosely.", "At 600 K its phonons are strongly damped. Heat then also shifts their frequencies, which is left out, and can change the value by a third or more.", "A separate calculation of its harmonic spectrum, by frozen waves, found no imaginary mode at its own wavevectors.", "The remaining notes are on the crystal's structure and ground state.", "Without a U, the gap in r²SCAN of a compound with moments on an open d shell can be several times too narrow."]}, "run_times": {"this_property": ["Drawing of randomly displaced supercells: 3 s on 4 vCPUs (Intel Xeon).", "r²SCAN single point, 74 runs (spin-polarised): from 28 s (84 atoms, 6 k-points) to 2.7 min (140 atoms, 12 k-points) on 16 vCPUs (AMD EPYC), summing to 85 min.", "PBEsol+U single point, 3 runs (28 atoms, spin-polarised): from 13 s (32 k-points) to 34 s (120 k-points) on 16 vCPUs (AMD EPYC), summing to 70 s.", "PBEsol+U search for the lowest filling of the orbitals (28 atoms, 8 k-points, spin-polarised, light settings): 36 s on 4 vCPUs (AMD EPYC).", "PBEsol+U relaxation (28 atoms, 32 k-points, spin-polarised, 6 steps): 45 s on 16 vCPUs (AMD EPYC).", "PBEsol+U single point with band energies, 3 runs (28 atoms, 120 k-points, spin-polarised): from 42 s (bands at 45 k-points) to 1.8 min (bands at 126 k-points) on 16 vCPUs (AMD EPYC), summing to 3.4 min.", "PBEsol+U DFPT permittivity and Born charges with their ground state (28 atoms, 48 k-points, further k-points of its own for the field's response, spin-polarised): 3.2 min on 16 vCPUs (AMD EPYC).", "phono3py and FourPhonon, phonon Boltzmann transport with three-phonon scattering and randomly sampled four-phonon processes, after a fit of force constants to given forces (28 atoms, 245 three-phonon q-points): 9.7 min on 16 vCPUs (AMD EPYC).", "Together these used 27 vCPU-hours."]}}